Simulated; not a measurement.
{"formula": "Yb5Co4Si14", "space_group": "P2_1/c", "property": "magnetic ground state among collinear orders", "method": {"name": "r²SCAN", "program": "dft", "known_error": "On compounds of Ce, Yb and the actinides in our tests, it told rightly whether a magnet has a net moment or is an antiferromagnet in 29 of 41, and gave moments to 30 of 43 that have no magnetic order. Its competing phases and elements may have used any of our builds. Put on one zero, their energies agreed within 0.13 meV per atom in nine of ten, but about one magnetic run in fifty ended in another state."}, "notes": ["The moments are spins alone, and a site's is that within a sphere whose radius is about 0.4 of its atom's shortest bond.", "A label such as Yb1 counts that element's sites, in the structure's order.", "The values with spin–orbit coupling rest on a further run, with no atom moved and the spins started along c. All the others leave it out.", "The polarisation is averaged over about 0.1 eV.", "Moments that are too large can reverse the polarisation's sign, as they do in iron.", "r²SCAN binds trivalent Yb too weakly, by about 0.6 eV for each Yb atom beyond its usual error, and divalent YbCl₂ by 0.4, in our tests against measurement. It also puts Yb's filled 4f levels too high, which narrows the gap of a compound of divalent Yb or closes it. r²SCAN puts the magnetic metals Cr, Fe and Co too low in energy beside many of their compounds, so one that has been made can seem unstable, most of all where that element is among its competing phases.", "In our tests r²SCAN made most magnetic metals' net moments too large, a few by over half. A weak moment can be several times too large, and even a large one may not be real."], "caution": "Some of these results are doubtful; see the notes after them.", "values": {"magnetic_order": "ferrimagnetic", "kind_of_order_is_decided_in_this_method": false, "net_moment_μB_per_formula_unit": 0.02, "magnetisation_T": 0.001, "site_moments_μB": {"Yb1": -0.27, "Yb2": [0.28, -0.28], "Yb3": [0.25, -0.25], "Co1": 0.24, "Co2": -0.06}, "spin_polarisation_at_fermi_level_percent": 17, "with_spin_orbit": {"sizes_of_spin_moments_μB": {"Yb": 0.18, "Co": {"from": 0.04, "to": 0.3}}, "net_spin_moment_μB_per_formula_unit": 0.17}, "without_it_on_the_same_k_points": {"sizes_of_spin_moments_μB": {"Yb": 0.27, "Co": {"from": 0.06, "to": 0.27}}, "net_spin_moment_μB_per_formula_unit": 0.07}, "list_of_orders": [{"order": "parallel spins on Co1 with Yb1, Yb2 and Yb3 opposed and other moments on Yb", "energy_meV_per_magnetic_atom": -1.0}, {"order": "spins opposed in none of the Yb3–Yb3 pairs at 3.83 Å, half of the Yb2–Yb3 pairs at 3.86 Å, half at 3.90 Å, none of the Yb1–Yb1 pairs at 5.46 Å and all of the Co1–Yb1 pairs at 3.01 Å (0.3 μB on only 4/5 of the Yb)", "energy_meV_per_magnetic_atom": -0.4}, {"order": "spins opposed in all of the Yb3–Yb3 pairs at 3.83 Å, none of the Yb2–Yb3 pairs at 3.86 Å, half at 3.90 Å and all of the Yb1–Yb1 pairs at 5.46 Å (no moment on Co)", "energy_meV_per_magnetic_atom": -0.4}, {"order": "parallel spins on Co1 with Yb1, Yb2 and Yb3 opposed", "energy_meV_per_magnetic_atom": 0}]}, "structure": {"cell": {"a": 12.44, "b": 7.766, "c": 7.667, "beta": 98.47}, "sites": [["Yb", "2a", 0, 0, 0], ["Yb", "4e", 0.3612, 0.2455, 0.3427], ["Yb", "4e", 0.3617, 0.7489, 0.3374], ["Co", "4e", 0.0004, 0.6252, 0.872], ["Co", "4e", 0.2477, 1, 0.0589], ["Si", "4e", 0.0001, 0.1659, 0.3356], ["Si", "4e", 0.1734, 0.2279, 0.5499], ["Si", "4e", 0.174, 0.5074, 0.8149], ["Si", "4e", 0.1737, 0.7276, 0.0349], ["Si", "4e", 0.1741, 0.0073, 0.7685], ["Si", "4e", 0.4495, 0.4993, 0.1168], ["Si", "4e", 0.4363, 0.5005, 0.6065]], "relaxed_in": "r²SCAN", "starting_structure": "a measured one from the Crystallography Open Database"}, "ground_state": {"method": "r²SCAN", "program": "dft", "energy_above_hull_meV_per_atom": 29}, "notes_on_the_results": {"notes": ["By their coarse meshes of k-points, the list's energies can be several meV off.", "The magnetic order is undecided, since the lowest states are too close to rank with confidence. One of them has a net moment of 0.5 μB per formula unit, and the values are for another. Yb spins are opposed in all of the Yb3–Yb3 pairs at 3.83 Å and in all of the Yb2–Yb2 pairs at 3.83 Å. DFT often gives a metal weak moments that the real one lacks, so this one's may not be real.", "This is the lowest state found from 15 collinear starts. The list's distances and energies, per magnetic atom, are from rougher runs with fewer k-points, on the structure relaxed from parallel spins. With the full k-points, and relaxed only where that promised a gain, the best other state whose large spins aren't parallel lies 0.7 meV per magnetic atom higher. The list leaves out further states, from −0.2 up. The atoms that count as magnetic here are all of the Yb and half of the Co.", "Its states at the Fermi level have no value with spin–orbit coupling, since the ground state and the further runs with it and without it don't all have the same net moment, which may or may not be the coupling's doing."]}}